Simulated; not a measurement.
{"formula": "CrCoIr2", "space_group": "Pmm2", "property": "orbital make-up of the electronic states", "method": {"name": "r²SCAN, with Löwdin's projections of the states", "program": "our DFT code", "known_error": "In our tests on 61 crystals, our DFT code and VASP agreed within 0.05 eV on a centre and 1 point on a share nine times in ten, but another choice of orbitals often changes a share by 10 to 60% of itself, and typically moves a centre by 0.1 eV, or by 0.3 for an early metal's d and 0.7 for a metal's p."}, "notes": ["Our DFT code projects the states on free atoms' orbitals, made orthogonal by Löwdin's method, and our own script averages over energy, so counts and shares are approximate.", "A shell's centre is the mean energy of the middle 80% of its filled states, over all its element's atoms, and its marks are the means around their 10% and 90% points. Its count includes its share of the bonds, so a formally empty shell has one too.", "Energies are from the Fermi level, and states are counted down to −12 eV, or −17 for Cr 3d. A shell may have gaps between its marks, so its centre is a mean and needn't be a level. Weight in a distant band can pull a mark far out, and the centre too.", "Densities of states are of both spins, and are converged to about 5%, except beside narrow peaks and in dips. Those at the Fermi level are averaged over about 0.1 eV, so beside a steep edge they take in its tail.", "The rest of the states lies in shells that aren't named, such as most elements' outer s, or in no orbital, as between the atoms. Most metals' empty p shells aren't projected on, so their neighbours' counts and shares take in part of that weight.", "These states are calculated without spin–orbit coupling, which would split Ir 5d.", "The remaining notes are on the crystal's structure and ground state.", "r²SCAN puts the magnetic metals Cr, Fe and Co too low in energy beside many of their compounds, so one that has been made can seem unstable, most of all where that element is among its competing phases.", "r²SCAN can give a metal moments that are too large, or that the real one lacks, and can choose the wrong order."], "caution": "The crystal's structure or ground state is in some doubt; see the notes after the results.", "structure": {"cell": {"a": 2.739, "b": 4.197, "c": 4.525}, "sites": [["Cr", "1a", 0, 0, 0], ["Co", "1b", 0, 0.5, 0.3382], ["Ir", "1c", 0.5, 0, 0.4853], ["Ir", "1d", 0.5, 0.5, 0.8493]], "relaxed_in": "r²SCAN", "starting_structure": "a calculated one from the Open Quantum Materials Database"}, "values": {"filled_shells": {"Cr 3d": {"electrons_per_atom": 5.0, "centre_eV": -2.67, "lower_mark_eV": -5.7, "upper_mark_eV": -0.6}, "Co 3d": {"electrons_per_atom": 7.7, "centre_eV": -2.82, "lower_mark_eV": -5.2, "upper_mark_eV": -0.7}, "Ir 5d": {"electrons_per_atom": 7.9, "centre_eV": -3.78, "lower_mark_eV": -6.1, "upper_mark_eV": -1.1}}, "states_at_the_fermi_level_per_eV_per_atom": 0.73, "mean_states_per_eV_per_atom_in_ranges_from_the_fermi_level": {"−1.5 to 0 eV": 1.01, "−0.3 to 0 eV": 0.76, "0 to 0.3 eV": 0.79, "0 to 1.5 eV": 1.15}, "shares_at_the_fermi_level_percent": {"Ir 5d": 34, "Co 3d": 33, "Cr 3d": 25, "the rest": 9}, "states_at_the_fermi_level_per_eV_per_atom_of_its_element": {"Cr 3d": 0.72, "Co 3d": 0.95, "Ir 5d": 0.5}}, "ground_state": {"method": "r²SCAN", "program": "our DFT code", "energy_above_hull_meV_per_atom": 113, "magnetic_order": "ferrimagnetic", "kind_of_order_is_decided_in_this_method": false}, "notes_on_the_results": {"notes": ["Within 1.5 eV of the Fermi level the density of states, per eV and atom and averaged over about 0.1 eV, is highest (1.60) at +0.95 eV. It stays above half of that from +0.18 to +1.48 eV. Within 1.5 eV of the Fermi level it is lowest (0.73) at the Fermi level.", "The remaining notes are on the crystal's structure and ground state.", "Another structure of this formula, one from OQMD in space group Pmmn, lies 61 meV per atom below the crystal.", "The magnetic order is undecided, since the lowest states are too close to rank with confidence."]}, "run_times": {"this_property": ["Our DFT code, r²SCAN single point with density of states (4 atoms, 936 k-points, 5,760-point k-mesh for the density of states, spin-polarised): 49 s on 16 vCPUs (Intel Xeon)."]}}